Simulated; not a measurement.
{"formula": "LiBa3RuIrO9", "space_group": "P6_3mc", "property": "band gap", "method": {"name": "HSE06, without phonons or spin–orbit coupling", "program": "dft", "known_error": "In our one test on a magnet of a 4d or 5d metal HSE06's gap was about 2 eV wider than the measured one, and in 44 magnetic insulators of 3d metals it missed by 0.7 eV on average."}, "notes": ["Spin–orbit coupling, which is left out, may change this gap.", "The remaining notes are on the crystal's structure and ground state.", "The magnetic orders were compared without spin–orbit coupling, which is strong on Ru and Ir, and can change which is lowest.", "r²SCAN can choose the wrong magnetic order, or give one to a crystal that really has none."], "structure": {"cell": {"a": 5.793, "c": 14.239}, "sites": [["Li", "2a", 0, 0, 0], ["Ba", "2a", 0, 0, 0.2539], ["Ba", "2b", "1/3", "2/3", 0.0889], ["Ba", "2b", "1/3", "2/3", 0.4143], ["Ru", "2b", "1/3", "2/3", 0.8509], ["Ir", "2b", "1/3", "2/3", 0.6565], ["O", "6c", 0.1744, 0.8256, 0.5867], ["O", "6c", 0.1738, 0.8262, 0.9175], ["O", "6c", 0.4831, 0.5169, 0.7504]], "relaxed_in": "r²SCAN", "starting_structure": "a calculated one from the Materials Project"}, "values": {"band_gap_eV": 1.66, "gap_type": "direct", "valence_top_at": "M", "conduction_bottom_at": "M", "least_direct_gap_eV": 1.66, "band_gap_with_spin_orbit_eV": null}, "ground_state": {"method": "r²SCAN", "program": "dft", "energy_above_hull_meV_per_atom": 0, "band_gap_eV": 0.62, "band_gap_with_spin_orbit_eV": 0.58, "magnetic_order": "ferrimagnetic"}, "notes_on_the_results": {"notes": ["Both edges belong to the spin of the positive moments.", "HSE06 with spin–orbit coupling isn't set up here for magnets. The change that the coupling makes in r²SCAN would leave a gap of 1.62 eV, but what it does to this partly filled shell there needn't hold in HSE06."]}, "run_times": {"this_property": ["HSE06 single point with band energies (30 atoms, 32 k-points, bands at 2 k-points, spin-polarised): 2.6 min on 16 vCPUs (Intel Xeon)."]}}